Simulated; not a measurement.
{"formula": "CaPd2Al2", "space_group": "P4/nmm", "property": "electric field gradients and quadrupole couplings", "method": {"name": "r²SCAN", "program": "our DFT code", "known_error": "In our tests on 74 crystals, 83 quadrupole couplings of various elements lay typically 10% from the measured ones, and within 25% four times in five, though small ones can be far off."}, "notes": ["The gradients are for atoms at rest. Vzz is the tensor's principal value of largest size. A coupling is the size of eQVzz/h, for the isotope's tabulated quadrupole moment Q (Stone, IAEA, INDC(NDS)-0833, 2021). A site's number counts its element's sites in the structure's order."], "caution": "Some of these results are doubtful; see the notes after them.", "structure": {"origin_choice": 2, "cell": {"a": 4.33, "c": 10.07}, "sites": [["Ca", "2c", 0.25, 0.25, 0.2455], ["Pd", "2a", 0.75, 0.25, 0], ["Pd", "2c", 0.25, 0.25, 0.6318], ["Al", "2b", 0.75, 0.25, 0.5], ["Al", "2c", 0.25, 0.25, 0.8777]], "relaxed_in": "r²SCAN", "starting_structure": "a calculated one from the Alexandria database"}, "values": {"sites": {"Ca": {"Vzz_1e21_V_per_m2": 0.8, "asymmetry": 0.0, "isotope": "43Ca", "quadrupole_coupling_size_MHz": 0.791, "highest_NQR_line_MHz": 0.169}, "Pd1": {"Vzz_1e21_V_per_m2": 7.26, "asymmetry": 0.0, "isotope": "105Pd", "quadrupole_coupling_size_MHz": 116, "highest_NQR_line_MHz": 34.7}, "Pd2": {"Vzz_1e21_V_per_m2": null}, "Al1": {"Vzz_1e21_V_per_m2": 0.22, "asymmetry": 0.0, "Vzz_axis": "along c", "isotope": "27Al", "quadrupole_coupling_size_MHz": 0.794, "highest_NQR_line_MHz": 0.238}, "Al2": {"Vzz_1e21_V_per_m2": -0.97, "asymmetry": 0.0, "Vzz_axis": "along c (towards a neighbouring Pd)", "isotope": "27Al", "quadrupole_coupling_size_MHz": 3.43, "highest_NQR_line_MHz": 1.03}}}, "ground_state": {"method": "r²SCAN", "program": "our DFT code", "energy_above_hull_meV_per_atom": 29, "magnetic_order": "none"}, "notes_on_the_results": {"notes": ["In 10²¹ V/m², Vzz comes out as +0.13 (asymmetry 0.00) at Pd2. That isn't given as a value, since it changes much with the k-points.", "By Löwdin's projections, Al1's p orbital along the axis of Vzz holds 0.78 electrons, and the two across it 0.73 each on average; Al2's p orbital along the axis of Vzz holds 0.79 electrons, and the two across it 0.75 each on average. These counts move charge from anions to cations, so they compare only between sites with like neighbours, and to about 0.03 electron. In our tests an imbalance of under 0.2 electron followed the gradient poorly.", "The gradient at Pd1 is what is left of large parts that cancel. In our repeats of gradients over 0.3 × 10²¹ V/m² that passed our other checks, our DFT code's and VASP's sizes differed by over a quarter at 3 of 36 sites of Pd and 12 of 55 of Pt.", "At Ca and Pd1, a coarser mesh of k-points may change the gradient by up to a quarter, or by 0.04 × 10²¹ V/m² where it is small."]}, "run_times": {"this_property": ["Our DFT code, r²SCAN single point with electric field gradients (10 atoms, 2,048 k-points): 14 s on 16 vCPUs (AMD EPYC).", "Our DFT code, r²SCAN single point with electric field gradients (10 atoms, 968 k-points): 20 s on 4 vCPUs (AMD EPYC).", "Our DFT code, r²SCAN single point (10 atoms, 486 k-points): 21 s on 4 vCPUs (AMD EPYC).", "Together these used 6.5 vCPU-minutes."]}}